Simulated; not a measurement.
{"material": "amorphous SiO₂/largely crystalline HfO₂ with an oxide layer of 50% Ce and 50% Gd, at 10.9×10¹⁴ cations/cm²", "family": "thinner and thicker dipole layers between amorphous silica and largely crystalline hafnia", "design": {"dopant": "Ce", "codopant": "Gd", "share": 50, "cations": 12}, "added_cations_1e14_per_cm2": {"Ce": 5.44, "Gd": 5.44}, "method": "Learned potentials made this structure. NEP89 quenched the two films, and PET-MAD relaxed them, and then, with every mass set to 25 u, melted the middle of the stack at 5000 K, held it at 3200 K for 4.5 ps, cooled it to 1400 K in 9 ps and then to 100 K, and relaxed it. r²SCAN in VASP at 420 eV (PAW, Γ point, dipole correction) then relaxed it for up to 12 steps, towards 0.12 eV/Å. Atoms tagged 0 stayed where the potentials put them, and those tagged 2 moved as one body. A threshold shift is the vacuum step of a blank, which is the same stack with a layer of HfO₂, less this stack's. The learned potential is poor for open 4f shells, so it melted Y in place of Gd, and only the DFT relaxation tells the two apart. There Gd is trivalent, with its 4f electrons held in the core, so their levels are left out of the gap. Our DFT code has no PAW file of Eu, Gd or Yb with 4f in the core, so VASP calculated these cells. The undoped ones are our DFT code's. The blank's layer has as many cations as this one. What HSE06 adds to the blank is taken from a blank with eight. No cell was tested for whether bonds still join the silica to the hafnia.", "check_against_measurements": "At this dose the method failed its check. With La, Al and Y, mean shifts from the blank were 0.37 V off, where predicting no shift gives 0.29, though the three came out in the measured order. From the stack with no layer, which wasn't the check's zero, they were 0.20 V off. The measured values were interpolated or scaled from other doses, and the other elements and quantities are unchecked at this one. No measured shift was compared for Ce. Measured with Gd alone, in other stacks: about −0.35 V from a cap of unknown dose, though +0.11 V without the gate's silicon overlayer (Caraveo-Frescas et al., Applied Physics Letters, 2012).", "limits": "There is no silicon channel, gate metal or fixed charge, and the layer was put at the interface by hand. The potentials have no explicit long-range electrostatics. PET-MAD's energies favour large dipoles more than r²SCAN's do, so it probably exaggerates differences between layers. The slab's free faces can set its gap. The melt's height is fixed by an assumed volume for each oxide, which the added thickness mostly repeats.", "note": "This is one small glass. Its step scatters from glass to glass by 0.6 to 1.2 V, depending on the layer, so only the mean of many is a prediction. A state's shares are of its weight inside VASP's PAW spheres, and another division would give other shares.", "zero_of_the_shifts": "The blank only adds HfO₂ to HfO₂, which should shift nothing, yet its vacuum step lies 0.41 ± 0.05 V from that of the stack with no layer, for an unknown cause. So the zero of these shifts is unsure by about that much, and those from the blank were mostly more negative than the measured ones.", "threshold_shift_of_all_cells_V": {"mean": -0.702, "standard_error": 0.07, "cells": 125, "mean_from_the_stack_with_no_layer": -0.285}, "r2SCAN": {"vacuum_step_hafnia_less_silica_eV": -0.16, "slab_gap_eV": 0.969, "highest_filled_state_shares": {"O": 0.91, "Si": 0.0, "Hf": 0.07, "Ce": 0.0, "Gd": 0.01}, "lowest_empty_state_shares": {"O": 0.01, "Si": 0.0, "Hf": 0.0, "Ce": 0.99, "Gd": 0.0}, "threshold_shift_V": -0.938, "largest_force_left_eV_per_angstrom": 0.21, "dopants": {"Ce": {"effective_coordination_number": 4.65, "oxygen_bond_angstrom": 2.206, "share_of_its_oxygens_on_Si": 0.64, "share_of_its_oxygens_on_Hf": 0.08}, "Gd": {"effective_coordination_number": 5.31, "oxygen_bond_angstrom": 2.274, "share_of_its_oxygens_on_Si": 0.5, "share_of_its_oxygens_on_Hf": 0.4}}, "Si_O_Si_bridges": 36, "oxygens_on_one_Si": 24, "O_O_bonds": 0}, "structure_from_the_learned_potentials": {"cell_angstrom": [10.5, 10.5, 31.0], "elements": "O O Si O Si Si Si O O O O Si O O O O O O O Si O Si O Si O Si Si O O Si O Si O O O O O Si O O Si O Si Si O O Si O O O O Si Si O O O Si O Si O O O O O O O O Si O Si Si O O O O O Hf O O Hf Hf Hf O O Hf O O O O O Hf O O Hf Hf Hf Hf O O O O O Hf O Hf O O O Hf O O O O O O O Hf Hf Hf Hf Hf O Hf Hf O O O O O O Hf O O Hf O O O Hf O O Hf O O O O Ce Gd Gd O O O Ce O O O Gd O Ce O O O Gd Ce O O O O Ce O O Gd O Gd O O O Ce", "tags": "101011100100100101101010100100100100001110111010000001001110011101100010112121111111211222211212121111211221211222221111112121111111211112211111111111111111111111111111111111111", "positions_angstrom": [[3.596, 1.082, 9.733], [4.858, 1.587, 7.472], [5.104, 7.024, 9.346], [4.294, 5.002, 6.55], [4.358, 2.263, 15.985], [1.22, 1.159, 12.744], [5.128, 6.764, 17.151], [9.667, 4.363, 5.955], [8.791, 8.791, 8.098], [9.441, 6.348, 14.422], [9.619, 6.216, 7.618], [8.195, 3.984, 6.576], [4.44, 6.108, 10.483], [8.882, 0.385, 5.004], [7.023, 5.058, 6.219], [9.13, 0.364, 9.612], [2.601, 3.229, 5.739], [2.798, 0.718, 12.534], [6.693, 2.339, 9.889], [2.325, 1.642, 5.84], [3.952, 6.597, 16.083], [7.65, 1.052, 5.849], [2.573, 6.498, 19.481], [9.894, 7.629, 8.354], [5.369, 9.216, 14.981], [5.708, 5.776, 6.807], [1.197, 8.036, 6.079], [3.807, 8.674, 12.715], [0.794, 8.129, 7.676], [0.125, 5.529, 6.524], [1.634, 5.424, 14.99], [8.999, 10.402, 8.104], [2.305, 1.253, 7.443], [5.733, 2.88, 16.426], [0.942, 1.291, 5.097], [7.701, 0.554, 7.401], [5.988, 5.991, 8.395], [3.509, 1.893, 8.349], [0.624, 0.354, 14.01], [7.062, 10.226, 16.794], [1.986, 4.241, 16.017], [0.524, 9.231, 5.226], [6.86, 9.803, 15.269], [6.876, 1.083, 12.775], [9.277, 2.839, 10.443], [8.339, 3.732, 8.172], [6.036, 3.306, 11.076], [3.242, 3.494, 8.359], [4.696, 9.592, 6.915], [5.389, 7.23, 6.146], [7.774, 2.646, 5.796], [4.857, 0.524, 6.214], [4.173, 8.086, 6.823], [5.411, 4.24, 20.396], [3.883, 7.493, 8.317], [3.593, 0.827, 5.231], [7.948, 3.415, 9.699], [5.729, 0.176, 12.117], [0.436, 7.165, 11.229], [1.544, 5.079, 7.184], [6.196, 0.616, 5.316], [2.101, 8.397, 14.785], [2.8, 4.952, 12.633], [9.986, 7.495, 9.946], [0.556, 6.672, 5.458], [0.345, 5.535, 11.485], [0.372, 0.941, 11.391], [10.387, 0.167, 5.583], [2.803, 8.039, 5.962], [2.924, 4.26, 6.954], [9.386, 1.271, 10.898], [10.269, 0.291, 7.194], [2.023, 2.97, 19.579], [8.508, 1.066, 23.179], [6.096, 4.54, 24.173], [7.715, 7.743, 19.41], [1.822, 6.287, 25.15], [4.987, 6.292, 22.835], [3.369, 3.53, 15.47], [1.635, 6.256, 21.471], [6.43, 6.176, 19.902], [0.93, 6.62, 18.268], [6.619, 6.568, 16.591], [8.528, 8.088, 23.129], [9.507, 1.038, 24.927], [7.24, 2.52, 21.588], [10.128, 6.646, 21.458], [6.095, 1.04, 24.18], [8.293, 2.788, 25.274], [3.151, 8.039, 25.111], [6.984, 6.293, 23.555], [4.565, 10.352, 19.549], [4.998, 2.767, 22.698], [1.822, 9.784, 25.153], [4.039, 8.121, 23.229], [6.985, 2.789, 23.555], [1.442, 2.563, 21.527], [8.291, 6.282, 25.27], [7.642, 9.829, 21.502], [0.16, 8.042, 19.505], [5.021, 5.566, 18.322], [2.78, 8.02, 21.512], [9.508, 4.539, 24.915], [9.17, 10.105, 19.562], [2.934, 1.033, 18.829], [3.147, 1.036, 25.101], [0.07, 2.78, 24.211], [6.881, 1.41, 19.447], [6.985, 9.79, 23.558], [8.554, 4.439, 23.094], [2.52, 6.233, 23.29], [8.29, 9.784, 25.28], [0.069, 6.286, 24.214], [0.069, 9.784, 24.223], [6.094, 8.04, 24.182], [0.782, 4.533, 25.987], [4.086, 4.568, 23.278], [4.002, 0.942, 23.295], [5.383, 2.204, 20.654], [9.178, 4.799, 21.024], [3.555, 4.459, 19.371], [9.563, 2.882, 20.25], [9.507, 8.039, 24.923], [8.942, 8.251, 20.863], [3.149, 4.54, 25.099], [2.242, 9.502, 18.629], [3.372, 1.45, 21.188], [2.683, 9.841, 23.366], [7.844, 4.811, 19.368], [3.097, 4.699, 21.334], [3.712, 8.482, 19.732], [5.071, 9.819, 22.639], [0.781, 1.038, 25.997], [8.791, 1.134, 21.068], [0.77, 3.17, 16.056], [2.116, 4.784, 17.564], [4.405, 2.613, 18.871], [1.821, 2.785, 25.148], [0.78, 8.033, 25.995], [8.814, 2.593, 17.205], [0.176, 9.716, 18.179], [7.201, 0.68, 14.338], [0.611, 4.392, 21.763], [2.542, 2.75, 23.274], [8.325, 0.938, 12.061], [4.196, 9.773, 10.948], [0.137, 3.186, 18.293], [3.654, 2.886, 13.033], [7.165, 4.488, 10.705], [7.932, 8.686, 14.71], [4.467, 1.5, 14.541], [10.336, 8.391, 14.695], [0.919, 1.087, 18.357], [10.404, 5.258, 19.151], [1.996, 7.27, 10.73], [6.981, 3.185, 18.106], [3.487, 1.184, 16.859], [9.463, 1.65, 15.358], [0.248, 1.034, 21.605], [5.628, 8.397, 9.982], [0.1, 8.059, 12.519], [0.14, 4.652, 13.514], [3.587, 6.638, 13.958], [4.455, 3.512, 11.07], [1.399, 2.754, 13.021], [4.957, 8.137, 18.015], [5.444, 5.977, 13.653], [2.605, 5.188, 10.582], [5.287, 7.674, 20.594], [6.312, 2.639, 12.574], [7.29, 6.584, 14.616], [9.151, 3.142, 14.074], [6.666, 9.728, 18.837], [7.546, 6.205, 21.576], [9.954, 10.254, 16.336], [0.282, 7.89, 16.9], [3.397, 9.989, 14.518]]}, "structure_after_r2SCAN": {"cell_angstrom": [10.5, 10.5, 31.0], "elements": "O O Si O Si Si Si O O O O Si O O O O O O O Si O Si O Si O Si Si O O Si O Si O O O O O Si O O Si O Si Si O O Si O O O O Si Si O O O Si O Si O O O O O O O O Si O Si Si O O O O O Hf O O Hf Hf Hf O O Hf O O O O O Hf O O Hf Hf Hf Hf O O O O O Hf O Hf O O O Hf O O O O O O O Hf Hf Hf Hf Hf O Hf Hf O O O O O O Hf O O Hf O O O Hf O O Hf O O O O Ce Gd Gd O O O Ce O O O Gd O Ce O O O Gd Ce O O O O Ce O O Gd O Gd O O O Ce", "tags": "101011100100100101101010100100100100001110111010000001001110011101100010112121111111211222211212121111211221211222221111112121111111211112211111111111111111111111111111111111111", "positions_angstrom": [[3.602, 1.119, 9.745], [4.858, 1.587, 7.472], [5.146, 7.071, 9.33], [4.294, 5.002, 6.55], [4.582, 2.306, 16.026], [1.429, 1.256, 12.699], [5.296, 6.758, 17.207], [9.667, 4.363, 5.955], [8.791, 8.791, 8.098], [9.59, 6.347, 14.546], [9.619, 6.216, 7.618], [8.195, 3.984, 6.576], [4.517, 6.224, 10.538], [8.882, 0.385, 5.004], [7.023, 5.058, 6.219], [9.225, 0.347, 9.61], [2.601, 3.229, 5.739], [3.014, 0.817, 12.519], [6.785, 2.331, 9.909], [2.325, 1.642, 5.84], [4.156, 6.55, 16.103], [7.65, 1.052, 5.849], [2.764, 6.441, 19.58], [9.894, 7.629, 8.354], [5.5, 9.227, 14.935], [5.708, 5.776, 6.807], [1.197, 8.036, 6.079], [3.879, 8.75, 12.712], [0.794, 8.129, 7.676], [0.125, 5.529, 6.524], [1.859, 5.525, 15.033], [8.999, 10.402, 8.104], [2.305, 1.253, 7.443], [5.947, 2.939, 16.473], [0.942, 1.291, 5.097], [7.701, 0.554, 7.401], [5.988, 5.991, 8.395], [3.509, 1.893, 8.349], [0.902, 0.484, 14.015], [7.18, 10.225, 16.813], [2.196, 4.316, 16.045], [0.524, 9.231, 5.226], [6.988, 9.809, 15.287], [7.02, 1.085, 12.785], [9.404, 2.816, 10.379], [8.339, 3.732, 8.172], [6.152, 3.327, 11.081], [3.242, 3.494, 8.359], [4.696, 9.592, 6.915], [5.389, 7.23, 6.146], [7.774, 2.646, 5.796], [4.857, 0.524, 6.214], [4.173, 8.086, 6.823], [5.662, 4.216, 20.429], [3.883, 7.493, 8.317], [3.593, 0.827, 5.231], [8.047, 3.397, 9.703], [5.891, 0.165, 12.114], [0.483, 7.19, 11.235], [1.544, 5.079, 7.184], [6.196, 0.616, 5.316], [2.29, 8.497, 14.85], [2.931, 5.087, 12.66], [10.008, 7.484, 9.952], [0.556, 6.672, 5.458], [0.446, 5.554, 11.497], [0.521, 0.963, 11.39], [10.387, 0.167, 5.583], [2.803, 8.039, 5.962], [2.924, 4.26, 6.954], [9.524, 1.263, 10.884], [10.269, 0.291, 7.194], [2.273, 2.918, 19.605], [8.811, 1.05, 23.205], [6.394, 4.511, 24.204], [7.988, 7.71, 19.484], [2.119, 6.257, 25.18], [5.299, 6.265, 22.817], [3.563, 3.558, 15.513], [1.901, 6.193, 21.567], [6.658, 6.159, 19.997], [1.133, 6.613, 18.377], [6.796, 6.619, 16.639], [8.811, 8.043, 23.166], [9.804, 1.008, 24.958], [7.49, 2.484, 21.631], [10.416, 6.624, 21.469], [6.393, 1.01, 24.211], [8.59, 2.758, 25.305], [3.449, 8.009, 25.142], [7.282, 6.263, 23.585], [4.72, 10.321, 19.577], [5.295, 2.744, 22.762], [2.12, 9.754, 25.184], [4.34, 8.096, 23.276], [7.283, 2.76, 23.586], [1.816, 2.575, 21.589], [8.588, 6.253, 25.301], [7.936, 9.804, 21.546], [0.386, 8.066, 19.533], [5.21, 5.586, 18.397], [3.068, 7.958, 21.577], [9.806, 4.509, 24.946], [9.436, 10.126, 19.586], [3.175, 1.015, 18.841], [3.445, 1.007, 25.132], [0.368, 2.751, 24.242], [7.084, 1.332, 19.535], [7.283, 9.761, 23.589], [8.849, 4.409, 23.124], [2.841, 6.173, 23.345], [8.588, 9.755, 25.311], [0.367, 6.256, 24.245], [0.367, 9.754, 24.254], [6.392, 8.01, 24.212], [1.08, 4.504, 26.018], [4.4, 4.546, 23.336], [4.325, 0.912, 23.367], [5.624, 2.186, 20.726], [9.421, 4.786, 21.011], [3.799, 4.416, 19.416], [9.611, 2.882, 20.147], [9.805, 8.009, 24.954], [9.219, 8.245, 20.899], [3.447, 4.51, 25.13], [2.442, 9.484, 18.67], [3.672, 1.452, 21.258], [3.003, 9.811, 23.414], [8.052, 4.883, 19.358], [3.349, 4.615, 21.386], [3.897, 8.461, 19.777], [5.374, 9.786, 22.69], [1.079, 1.009, 26.027], [9.039, 1.135, 21.081], [0.933, 3.29, 15.954], [2.318, 4.767, 17.614], [4.647, 2.581, 18.936], [2.118, 2.756, 25.178], [1.078, 8.003, 26.026], [9.027, 2.543, 17.156], [0.403, 9.712, 18.191], [7.359, 0.678, 14.341], [0.851, 4.333, 21.702], [2.866, 2.738, 23.341], [8.463, 0.959, 12.053], [4.304, 9.822, 10.959], [0.362, 3.162, 18.295], [3.874, 3.025, 13.09], [7.3, 4.484, 10.716], [8.087, 8.698, 14.753], [4.688, 1.552, 14.571], [10.485, 8.362, 14.816], [1.173, 1.064, 18.255], [10.587, 5.238, 19.17], [2.032, 7.329, 10.694], [7.23, 3.137, 18.209], [3.716, 1.21, 16.883], [9.677, 1.639, 15.334], [0.522, 1.144, 21.544], [5.698, 8.47, 9.878], [0.2, 8.043, 12.562], [0.305, 4.676, 13.598], [3.718, 6.741, 14.008], [4.583, 3.593, 11.057], [1.612, 2.858, 12.886], [5.054, 8.142, 18.02], [5.532, 5.949, 13.641], [2.684, 5.266, 10.622], [5.572, 7.767, 20.535], [6.424, 2.637, 12.574], [7.406, 6.586, 14.625], [9.328, 3.095, 13.993], [6.833, 9.654, 18.912], [7.818, 6.152, 21.617], [10.172, 10.16, 16.309], [0.534, 7.84, 16.941], [3.525, 10.115, 14.542]]}, "run_times": ["melt and quench of 2 cells with the learned potential PET-MAD, 64 runs (177 atoms): 2,506 to 5,642 s each on 4 vCPUs (AMD EPYC, Intel Xeon).", "r²SCAN relaxation in VASP, 128 runs (177 atoms): 2,319 to 20,330 s each on 16 vCPUs (AMD EPYC, Intel Xeon).", "HSE06 single point in VASP, 4 runs (177 atoms): 1,984 to 5,320 s each on 16 vCPUs (AMD EPYC)."]}